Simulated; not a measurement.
{"formula": "TiCuAu4", "space_group": "Pmmm", "property": "Mössbauer parameters", "of": {"nucleus": "197Au"}, "method": {"name": "r²SCAN", "program": "dft", "known_error": "Those of linear gold(I) were 11 to 38% too small, and those of square-planar gold(III) up to 1.9 mm/s off, most of all where the measured one is near zero. These runs use the DFT code's usual PAW data, as the ground state did."}, "notes": ["The hyperfine field rests on the calculated magnetic order, leaves out its orbital and dipolar parts, which can be as large, and isn't given as a value. It has hardly been tested at this nucleus, and may be several times off.", "Spin–orbit coupling is left out, which can move the gradients at and beside Au. In our tests it moved some heavy elements' by next to nothing, and Bi's in Bi₂Se₃ by over half.", "The gradients are those of the magnetic state, whose order, uneven filling of the orbitals or slight distortion can give a site a gradient or an asymmetry that the structure's symmetry forbids.", "A range runs over a site's atoms, which the magnetic state makes differ.", "The line was fitted to shifts from −1.47 to +2.45 mm/s, so one outside that range may be further off.", "The remaining notes are on the crystal's structure and ground state.", "r²SCAN can give a metal moments that are too large, or that the real one lacks, and can choose the wrong order."], "caution": "The crystal's structure or ground state is in some doubt; see the notes after the results.", "values": {"sites": {"Au1": {"isomer_shift_mm_per_s": null, "quadrupole_splitting_mm_per_s": -0.87, "Vzz_1e21_V_per_m2": -7.6, "asymmetry": 0.71, "Vzz_axis": "along c (along its bonds to Au and Ti)", "contact_hyperfine_field_T": null}, "Au2": {"isomer_shift_mm_per_s": null, "quadrupole_splitting_mm_per_s": -0.74, "Vzz_1e21_V_per_m2": -6.92, "asymmetry": {"from": 0.07, "to": 0.21}, "Vzz_axis": "along c (along its bonds to Au and Cu)", "contact_hyperfine_field_T": null}}}, "structure": {"cell": {"a": 3.067, "b": 3.608, "c": 8.873}, "sites": [["Ti", "1a", 0, 0, 0], ["Cu", "1h", 0.5, 0.5, 0.5], ["Au", "2q", 0, 0, 0.3443], ["Au", "2t", 0.5, 0.5, 0.1648]], "relaxed_in": "r²SCAN", "starting_structure": "a calculated one from the Open Quantum Materials Database"}, "ground_state": {"method": "r²SCAN", "program": "dft", "energy_above_hull_meV_per_atom": 57, "magnetic_order": "antiferromagnetic", "kind_of_order_is_decided_in_this_method": false}, "notes_on_the_results": {"notes": ["The parameters are for atoms at rest. Velocities are for the γ ray of 77.3 keV. The splitting has the sign of eQVzz, for the ground level's tabulated quadrupole moment Q of +547 mb (Stone, IAEA, INDC(NDS)-0833, 2021). A site's number counts its element's sites in the structure's order.", "At Au1 the isomer shift comes out as +1.09 mm/s.", "At Au1 the calculation gives a contact hyperfine field of size 8.1 T.", "At Au2 the isomer shift comes out as +3.36 mm/s.", "At Au2 the calculation gives a contact hyperfine field of size 0.0 to 33.9 T.", "By Löwdin's projections in the DFT code, Au1's d orbitals hold 9.76 electrons, and dxy + dx²−y² − (dxz + dyz)/2 − dz² is +0.03, with z along the axis of Vzz; Au2's d orbitals hold 9.64 electrons, and dxy + dx²−y² − (dxz + dyz)/2 − dz² is −0.01, with z along the axis of Vzz. These counts move charge from anions to cations, so they compare only between sites with like neighbours, and to about 0.03 electron. A positive imbalance makes Vzz more positive, but uneven p orbitals, which aren't counted, often outweigh it.", "The isomer shift is against a source in Pt, from the density at the nucleus by a straight line that is fitted to the measured shifts of 12 sites. It misses those by nearly a fifth of their range, so the shift isn't given as a value.", "The remaining notes are on the crystal's structure and ground state.", "The crystal's relaxation began in space group P4/mmm with 6 atoms in the primitive cell, and didn't keep that symmetry.", "The magnetic order is undecided, since the lowest states are too close to rank with confidence.", "Against the structure on which the magnetic orders were first compared, the lowest one's relaxation strains the crystal by up to 9.4%."]}, "run_times": {"this_property": ["r²SCAN single point with electric field gradients (24 atoms, 528 k-points, spin-polarised): 7.0 min on 16 vCPUs (Intel Xeon).", "r²SCAN single point with electric field gradients on a coarser k-mesh as a check (24 atoms, 240 k-points, spin-polarised): 4.2 min on 16 vCPUs (Intel Xeon).", "r²SCAN single point (24 atoms, 256 k-points, spin-polarised): 2.9 min on 16 vCPUs (Intel Xeon).", "Together these used 3.8 vCPU-hours."]}}